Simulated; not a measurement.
{"material": "amorphous B₀.₆Hf₀.₄O₁.₇ on 4H-SiC", "family": "amorphous insulators on GaN and silicon carbide", "design": {"channel": "4H-SiC", "host": "B", "guest": "Hf", "share": 0.4, "nitrogen": 0}, "what": "one periodic stack of amorphous B₀.₆Hf₀.₄O₁.₇ and 4H-SiC(0001), with two interfaces", "formula": "Hf16B24C120H24O80Si120", "method": "Quenched from the melt with the learned potential PET-MAD, and partly relaxed in r²SCAN with the channel's inner planes held. The barriers use this stack's line-up, HSE06 edges for the channel, and dielectric-dependent PBE0 edges for the vibrating glass. The channel is two mirrored halves, whose backs are capped with hydrogen and face each other across a gap.", "check_against_measurements": {"summary": "Barriers for holes were compared with 18 photoemission values from three groups, mostly of simple oxides on GaN. A change of insulator within one group's values was 0.63 eV off, against 1.03 eV for predicting no change, but among the metal oxides alone it was hardly better than predicting no change. Barriers for electrons failed the same check (1.6 eV off, no better than no change), and oxynitrides, the interface's own dipole and the other properties are unchecked.", "properties": {"barrier for holes": {"bar": "missed, with an error in a change of 0.63 eV, where 0.5 was allowed and predicting no change gives 1.03", "least_change_taken_as_resolved": "0.65 eV"}}, "failed": {"barrier for electrons": "an error in a change of 1.63 eV, against a bar of 0.50 and 1.60 for predicting no change"}}, "known_limit": "Against 12 measured cases on GaN and SiC, ten of this method's conduction edges were within about 0.8 eV, as often high as low. MgO's was about 3 eV too low, and that of an oxide of Al and Ti 1.5 eV too high. So a change in the barrier for electrons between insulators was no better than predicting none.", "caveats": ["By our own rule, a cell is partly crystallised if its cations' strongest Bragg peak is over half a perfect crystal's. Glassy ones have 0.15 to 0.4 of it, and some lie between.", "The hybrid's gaps of these glasses can miss those of real films by about 2 eV either way. Silica's is 9.9 eV against a measured 8.9 (Afanas'ev and Stesmans, 2000), and MgO's barriers on GaN are 2.3 eV for holes and 0.1 for electrons, against a measured 1.2 and 2.8 (Supardan and colleagues, 2019)."], "quench_ps": 14.1, "partly_crystallised": false, "strongest_bragg_peak_of_the_cations": 0.189, "barriers_ev": {"electrons": 0.854, "holes": 3.894}, "r2scan_gap_at_one_k_point_ev": 1.921, "largest_force_left_ev_angstrom": 0.045, "structure_from_learned_potential": {"lattice_angstrom": [[9.228, 5.328, 0.0], [-9.228, 5.328, 0.0], [0.0, 0.0, 45.909]], "sites_fractional": [["Si", 0.0009, 0.5051, 0.5986], ["Si", 0.1655, 0.8376, 0.5962], ["Si", 0.9987, 0.0035, 0.5975], ["Si", 0.166, 0.3339, 0.5973], ["Si", 0.335, 0.6691, 0.5957], ["Si", 0.3343, 0.1703, 0.5978], ["Si", 0.4971, 0.5017, 0.5966], ["Si", 0.6681, 0.8342, 0.5961], ["Si", 0.4986, 0.0004, 0.5963], ["Si", 0.6644, 0.3335, 0.5975], ["Si", 0.8298, 0.6683, 0.597], ["Si", 0.8284, 0.1625, 0.5987], ["C", 0.1665, 0.6693, 0.5835], ["C", 0.3336, 0.0039, 0.5832], ["C", 0.1671, 0.1681, 0.5836], ["C", 0.3308, 0.5, 0.5825], ["C", 0.5009, 0.8354, 0.5827], ["C", 0.4991, 0.3352, 0.5832], ["C", 0.6641, 0.6659, 0.5827], ["C", 0.8336, 0.0018, 0.5826], ["C", 0.6659, 0.1676, 0.5837], ["C", 0.8332, 0.5014, 0.5842], ["C", 0.9972, 0.8352, 0.5833], ["C", 0.9973, 0.334, 0.5854], ["Si", 0.1662, 0.6668, 0.5423], ["Si", 0.3335, 0.0011, 0.5422], ["Si", 0.1668, 0.1669, 0.5425], ["Si", 0.3328, 0.4996, 0.5419], ["Si", 0.5003, 0.8338, 0.5419], ["Si", 0.4996, 0.3335, 0.5423], ["Si", 0.6662, 0.6663, 0.542], ["Si", 0.8336, 0.0006, 0.5422], ["Si", 0.6668, 0.1668, 0.5425], ["Si", 0.8334, 0.5002, 0.5427], ["Si", 0.9991, 0.8337, 0.5423], ["Si", 0.9992, 0.3333, 0.5431], ["C", 0.1667, 0.5, 0.5285], ["C", 0.3333, 0.8333, 0.5285], ["C", 0.1667, 1.0, 0.5285], ["C", 0.3333, 0.3333, 0.5285], ["C", 0.5, 0.6667, 0.5285], ["C", 0.5, 0.1667, 0.5285], ["C", 0.6667, 0.5, 0.5285], ["C", 0.8333, 0.8333, 0.5285], ["C", 0.6667, 1.0, 0.5285], ["C", 0.8333, 0.3333, 0.5285], ["C", 0.0, 0.6667, 0.5285], ["C", 0.0, 0.1667, 0.5285], ["Si", 0.1667, 0.5, 0.4872], ["Si", 0.3333, 0.8333, 0.4872], ["Si", 0.1667, 1.0, 0.4872], ["Si", 0.3333, 0.3333, 0.4872], ["Si", 0.5, 0.6667, 0.4872], ["Si", 0.5, 0.1667, 0.4872], ["Si", 0.6667, 0.5, 0.4872], ["Si", 0.8333, 0.8333, 0.4872], ["Si", 0.6667, 1.0, 0.4872], ["Si", 0.8333, 0.3333, 0.4872], ["Si", 0.0, 0.6667, 0.4872], ["Si", 0.0, 0.1667, 0.4872], ["C", 0.1667, 0.6667, 0.4735], ["C", 0.3333, 0.0, 0.4735], ["C", 0.1667, 0.1667, 0.4735], ["C", 0.3333, 0.5, 0.4735], ["C", 0.5, 0.8333, 0.4735], ["C", 0.5, 0.3333, 0.4735], ["C", 0.6667, 0.6667, 0.4735], ["C", 0.8333, 0.0, 0.4735], ["C", 0.6667, 0.1667, 0.4735], ["C", 0.8333, 0.5, 0.4735], ["C", 0.0, 0.8333, 0.4735], ["C", 0.0, 0.3333, 0.4735], ["Si", 0.1667, 0.6667, 0.4324], ["Si", 0.3333, 0.0, 0.4324], ["Si", 0.1667, 0.1667, 0.4324], ["Si", 0.3333, 0.5, 0.4324], ["Si", 0.5, 0.8333, 0.4324], ["Si", 0.5, 0.3333, 0.4324], ["Si", 0.6667, 0.6667, 0.4324], ["Si", 0.8333, 0.0, 0.4324], ["Si", 0.6667, 0.1667, 0.4324], ["Si", 0.8333, 0.5, 0.4324], ["Si", 0.0, 0.8333, 0.4324], ["Si", 0.0, 0.3333, 0.4324], ["C", 1.0, 0.5, 0.4188], ["C", 0.1667, 0.8333, 0.4188], ["C", 0.0, 0.0, 0.4188], ["C", 0.1667, 0.3333, 0.4188], ["C", 0.3333, 0.6667, 0.4188], ["C", 0.3333, 0.1667, 0.4188], ["C", 0.5, 0.5, 0.4188], ["C", 0.6667, 0.8333, 0.4188], ["C", 0.5, 1.0, 0.4188], ["C", 0.6667, 0.3333, 0.4188], ["C", 0.8333, 0.6667, 0.4188], ["C", 0.8333, 0.1667, 0.4188], ["Si", 1.0, 0.5, 0.3775], ["Si", 0.1667, 0.8333, 0.3775], ["Si", 0.0, 0.0, 0.3775], ["Si", 0.1667, 0.3333, 0.3775], ["Si", 0.3333, 0.6667, 0.3775], ["Si", 0.3333, 0.1667, 0.3775], ["Si", 0.5, 0.5, 0.3775], ["Si", 0.6667, 0.8333, 0.3775], ["Si", 0.5, 1.0, 0.3775], ["Si", 0.6667, 0.3333, 0.3775], ["Si", 0.8333, 0.6667, 0.3775], ["Si", 0.8333, 0.1667, 0.3775], ["C", 0.1667, 0.6667, 0.3638], ["C", 0.3333, 0.0, 0.3638], ["C", 0.1667, 0.1667, 0.3638], ["C", 0.3333, 0.5, 0.3638], ["C", 0.5, 0.8333, 0.3638], ["C", 0.5, 0.3333, 0.3638], ["C", 0.6667, 0.6667, 0.3638], ["C", 0.8333, 0.0, 0.3638], ["C", 0.6667, 0.1667, 0.3638], ["C", 0.8333, 0.5, 0.3638], ["C", 0.0, 0.8333, 0.3638], ["C", 0.0, 0.3333, 0.3638], ["H", 0.1667, 0.6667, 0.3405], ["H", 0.3333, 0.0, 0.3405], ["H", 0.1667, 0.1667, 0.3405], ["H", 0.3333, 0.5, 0.3405], ["H", 0.5, 0.8333, 0.3405], ["H", 0.5, 0.3333, 0.3405], ["H", 0.6667, 0.6667, 0.3405], ["H", 0.8333, 0.0, 0.3405], ["H", 0.6667, 0.1667, 0.3405], ["H", 0.8333, 0.5, 0.3405], ["H", 0.0, 0.8333, 0.3405], ["H", 0.0, 0.3333, 0.3405], ["Si", 0.9947, 0.4979, 0.9997], ["Si", 0.1647, 0.8353, 0.0007], ["Si", 0.9968, 0.0045, 0.0001], ["Si", 0.1714, 0.3361, 0.9981], ["Si", 0.3343, 0.6704, 0.0011], ["Si", 0.3334, 0.1692, 0.9981], ["Si", 0.5011, 0.5022, 1.0], ["Si", 0.6637, 0.833, 0.0007], ["Si", 0.5034, 0.0057, 0.0015], ["Si", 0.6731, 0.3389, 0.9998], ["Si", 0.8339, 0.6718, 0.999], ["Si", 0.8363, 0.1644, 0.0007], ["C", 0.1641, 0.6661, 0.013], ["C", 0.3334, 0.0025, 0.0136], ["C", 0.167, 0.1684, 0.0132], ["C", 0.3348, 0.5034, 0.0136], ["C", 0.499, 0.8365, 0.0147], ["C", 0.5024, 0.3347, 0.0126], ["C", 0.6673, 0.6676, 0.0138], ["C", 0.8307, 0.9983, 0.015], ["C", 0.6712, 0.171, 0.0134], ["C", 0.8346, 0.5057, 0.0141], ["C", 0.9996, 0.8376, 0.013], ["C", 0.0024, 0.3348, 0.0128], ["Si", 0.166, 0.6661, 0.0547], ["Si", 0.3331, 0.0008, 0.0547], ["Si", 0.1668, 0.1671, 0.0543], ["Si", 0.3334, 0.5003, 0.0547], ["Si", 0.4998, 0.8337, 0.0553], ["Si", 0.5004, 0.3335, 0.0542], ["Si", 0.6669, 0.6665, 0.0547], ["Si", 0.8329, 0.9996, 0.0553], ["Si", 0.6677, 0.1676, 0.0548], ["Si", 0.8333, 0.5012, 0.0548], ["Si", 0.9997, 0.8342, 0.0546], ["Si", 0.0009, 0.3337, 0.0543], ["C", 0.1667, 0.5, 0.0684], ["C", 0.3333, 0.8333, 0.0684], ["C", 0.1667, 1.0, 0.0684], ["C", 0.3333, 0.3333, 0.0684], ["C", 0.5, 0.6667, 0.0684], ["C", 0.5, 0.1667, 0.0684], ["C", 0.6667, 0.5, 0.0684], ["C", 0.8333, 0.8333, 0.0684], ["C", 0.6667, 1.0, 0.0684], ["C", 0.8333, 0.3333, 0.0684], ["C", 0.0, 0.6667, 0.0684], ["C", 0.0, 0.1667, 0.0684], ["Si", 0.1667, 0.5, 0.1097], ["Si", 0.3333, 0.8333, 0.1097], ["Si", 0.1667, 1.0, 0.1097], ["Si", 0.3333, 0.3333, 0.1097], ["Si", 0.5, 0.6667, 0.1097], ["Si", 0.5, 0.1667, 0.1097], ["Si", 0.6667, 0.5, 0.1097], ["Si", 0.8333, 0.8333, 0.1097], ["Si", 0.6667, 1.0, 0.1097], ["Si", 0.8333, 0.3333, 0.1097], ["Si", 0.0, 0.6667, 0.1097], ["Si", 0.0, 0.1667, 0.1097], ["C", 0.1667, 0.6667, 0.1234], ["C", 0.3333, 0.0, 0.1234], ["C", 0.1667, 0.1667, 0.1234], ["C", 0.3333, 0.5, 0.1234], ["C", 0.5, 0.8333, 0.1234], ["C", 0.5, 0.3333, 0.1234], ["C", 0.6667, 0.6667, 0.1234], ["C", 0.8333, 0.0, 0.1234], ["C", 0.6667, 0.1667, 0.1234], ["C", 0.8333, 0.5, 0.1234], ["C", 0.0, 0.8333, 0.1234], ["C", 0.0, 0.3333, 0.1234], ["Si", 0.1667, 0.6667, 0.1645], ["Si", 0.3333, 0.0, 0.1645], ["Si", 0.1667, 0.1667, 0.1645], ["Si", 0.3333, 0.5, 0.1645], ["Si", 0.5, 0.8333, 0.1645], ["Si", 0.5, 0.3333, 0.1645], ["Si", 0.6667, 0.6667, 0.1645], ["Si", 0.8333, 0.0, 0.1645], ["Si", 0.6667, 0.1667, 0.1645], ["Si", 0.8333, 0.5, 0.1645], ["Si", 0.0, 0.8333, 0.1645], ["Si", 0.0, 0.3333, 0.1645], ["C", 1.0, 0.5, 0.1781], ["C", 0.1667, 0.8333, 0.1781], ["C", 0.0, 0.0, 0.1781], ["C", 0.1667, 0.3333, 0.1781], ["C", 0.3333, 0.6667, 0.1781], ["C", 0.3333, 0.1667, 0.1781], ["C", 0.5, 0.5, 0.1781], ["C", 0.6667, 0.8333, 0.1781], ["C", 0.5, 1.0, 0.1781], ["C", 0.6667, 0.3333, 0.1781], ["C", 0.8333, 0.6667, 0.1781], ["C", 0.8333, 0.1667, 0.1781], ["Si", 1.0, 0.5, 0.2194], ["Si", 0.1667, 0.8333, 0.2194], ["Si", 0.0, 0.0, 0.2194], ["Si", 0.1667, 0.3333, 0.2194], ["Si", 0.3333, 0.6667, 0.2194], ["Si", 0.3333, 0.1667, 0.2194], ["Si", 0.5, 0.5, 0.2194], ["Si", 0.6667, 0.8333, 0.2194], ["Si", 0.5, 1.0, 0.2194], ["Si", 0.6667, 0.3333, 0.2194], ["Si", 0.8333, 0.6667, 0.2194], ["Si", 0.8333, 0.1667, 0.2194], ["C", 0.1667, 0.6667, 0.2331], ["C", 0.3333, 0.0, 0.2331], ["C", 0.1667, 0.1667, 0.2331], ["C", 0.3333, 0.5, 0.2331], ["C", 0.5, 0.8333, 0.2331], ["C", 0.5, 0.3333, 0.2331], ["C", 0.6667, 0.6667, 0.2331], ["C", 0.8333, 0.0, 0.2331], ["C", 0.6667, 0.1667, 0.2331], ["C", 0.8333, 0.5, 0.2331], ["C", 0.0, 0.8333, 0.2331], ["C", 0.0, 0.3333, 0.2331], ["H", 0.1667, 0.6667, 0.2564], ["H", 0.3333, 0.0, 0.2564], ["H", 0.1667, 0.1667, 0.2564], ["H", 0.3333, 0.5, 0.2564], ["H", 0.5, 0.8333, 0.2564], ["H", 0.5, 0.3333, 0.2564], ["H", 0.6667, 0.6667, 0.2564], ["H", 0.8333, 0.0, 0.2564], ["H", 0.6667, 0.1667, 0.2564], ["H", 0.8333, 0.5, 0.2564], ["H", 0.0, 0.8333, 0.2564], ["H", 0.0, 0.3333, 0.2564], ["O", 0.8203, 0.6697, 0.6322], ["O", 0.1459, 0.5251, 0.6753], ["O", 0.168, 0.8308, 0.9649], ["O", 0.963, 0.3192, 0.7254], ["O", 0.1793, 0.1657, 0.7128], ["O", 0.8277, 0.0166, 0.7636], ["O", 0.1581, 0.2463, 0.7569], ["O", 0.8465, 0.1475, 0.9654], ["O", 0.4035, 0.2114, 0.8487], ["Hf", 0.3118, 0.6549, 0.7878], ["B", 0.6901, 0.7417, 0.8851], ["O", 0.8116, 0.1374, 0.6339], ["Hf", 0.968, 0.1333, 0.7233], ["O", 0.7012, 0.7534, 0.9151], ["O", 0.8552, 0.4696, 0.7209], ["B", 0.9065, 0.0772, 0.9507], ["O", 0.3362, 0.1768, 0.9631], ["B", 0.9906, 0.3428, 0.8643], ["Hf", 0.3102, 0.5103, 0.6592], ["O", 0.5016, 0.0075, 0.9655], ["O", 0.493, 0.9948, 0.6318], ["O", 0.8481, 0.3552, 0.7659], ["B", 0.1668, 0.9068, 0.8909], ["Hf", 0.6315, 0.976, 0.745], ["B", 0.4766, 0.6676, 0.7335], ["O", 0.1138, 0.7948, 0.7355], ["O", 0.6488, 0.3287, 0.6326], ["O", 0.3598, 0.5927, 0.7507], ["O", 0.9496, 0.9301, 0.7265], ["B", 0.5087, 0.3098, 0.727], ["O", 0.3835, 0.2115, 0.9011], ["B", 0.7501, 0.5754, 0.8083], ["O", 0.4158, 0.7744, 0.9111], ["O", 0.8316, 0.805, 0.675], ["B", 0.0707, 0.5764, 0.6607], ["O", 0.0617, 0.6952, 0.6726], ["O", 0.1892, 0.3384, 0.9634], ["O", 0.3868, 0.2601, 0.7452], ["B", 0.8917, 0.3801, 0.7352], ["O", 0.1482, 0.6011, 0.8235], ["O", 0.7517, 0.7099, 0.8033], ["O", 0.1774, 0.3368, 0.6335], ["B", 0.2495, 0.2237, 0.7375], ["O", 0.867, 0.5624, 0.8053], ["O", 0.946, 0.228, 0.8815], ["Hf", 0.9578, 0.439, 0.8053], ["O", 0.6488, 0.2757, 0.7976], ["O", 0.4169, 0.5001, 0.9115], ["O", 0.4938, 0.5067, 0.9643], ["B", 0.7623, 0.5154, 0.7314], ["O", 0.6805, 0.8354, 0.631], ["B", 0.1808, 0.598, 0.8527], ["O", 0.0026, 0.0228, 0.633], ["O", 0.3443, 0.69, 0.9643], ["Hf", 0.8325, 0.8279, 0.7617], ["O", 0.3426, 0.665, 0.6309], ["Hf", 0.4472, 0.2539, 0.8083], ["Hf", 0.7902, 0.9837, 0.6616], ["B", 0.2041, 0.3319, 0.7825], ["O", 0.2184, 0.8011, 0.7807], ["O", 0.0076, 0.5223, 0.6342], ["O", 0.7389, 0.6563, 0.873], ["O", 0.7529, 0.0215, 0.708], ["Hf", 0.3398, 0.8623, 0.9445], ["O", 0.4561, 0.8712, 0.7205], ["B", 0.7731, 0.675, 0.6595], ["O", 0.9112, 0.3248, 0.8394], ["O", 0.966, 0.4863, 0.964], ["O", 0.6457, 0.8197, 0.966], ["O", 0.2819, 0.8788, 0.9006], ["B", 0.3369, 0.1531, 0.875], ["O", 0.3377, 0.3531, 0.677], ["B", 0.8337, 0.4397, 0.9503], ["O", 0.5381, 0.8797, 0.6713], ["Hf", 0.9879, 0.792, 0.703], ["O", 0.5148, 0.2679, 0.7001], ["O", 0.8399, 0.6826, 0.9632], ["O", 0.6269, 0.4223, 0.7415], ["O", 0.0365, 0.818, 0.9023], ["O", 0.1463, 0.9495, 0.6768], ["B", 0.4792, 0.8087, 0.6975], ["O", 0.3367, 0.1819, 0.6341], ["B", 0.6944, 0.2571, 0.7721], ["O", 0.4605, 0.6689, 0.7019], ["B", 0.3581, 0.9276, 0.7851], ["O", 0.9861, 0.1368, 0.6797], ["O", 0.6147, 0.477, 0.82], ["B", 0.0008, 0.1814, 0.9037], ["O", 0.11, 0.4796, 0.8701], ["Hf", 0.5286, 0.3624, 0.6608], ["O", 0.4346, 0.6417, 0.8167], ["O", 0.1416, 0.2308, 0.9069], ["B", 0.4433, 0.9138, 0.6559], ["B", 0.1834, 0.8518, 0.6604], ["O", 0.0194, 0.8508, 0.7777], ["O", 0.318, 0.8695, 0.6698], ["B", 0.111, 0.8185, 0.764], ["Hf", 0.503, 0.6653, 0.9376], ["O", 0.4618, 0.8845, 0.7823], ["O", 0.6245, 0.7934, 0.8674], ["O", 0.6886, 0.5521, 0.675], ["O", 0.2062, 0.0171, 0.8727], ["O", 0.9752, 0.0123, 0.9645], ["Hf", 0.8516, 0.6813, 0.9204], ["O", 0.3042, 0.3258, 0.7992], ["O", 0.6111, 0.7572, 0.746], ["O", 0.8331, 0.4905, 0.9229], ["O", 0.2911, 0.7249, 0.8638], ["O", 0.6264, 0.1564, 0.7515], ["Hf", 0.1686, 0.1482, 0.6639], ["Hf", 0.3155, 0.3079, 0.9317], ["O", 0.8157, 0.6599, 0.7339], ["O", 0.7033, 0.3543, 0.9643], ["O", 0.4862, 0.499, 0.6325], ["O", 0.1636, 0.8517, 0.6307], ["Hf", 0.6013, 0.6554, 0.8359], ["B", 0.333, 0.7864, 0.8901], ["O", 0.1417, 0.4208, 0.7877], ["O", 0.3685, 0.0528, 0.7923], ["O", 0.897, 0.076, 0.9211]]}, "structure_after_r2scan": {"lattice_angstrom": [[9.228, 5.328, 0.0], [-9.228, 5.328, 0.0], [0.0, 0.0, 45.909]], "sites_fractional": [["Si", 0.0012, 0.5019, 0.5981], ["Si", 0.1661, 0.8343, 0.5959], ["Si", 0.999, 0.0005, 0.5971], ["Si", 0.1662, 0.331, 0.597], ["Si", 0.3355, 0.6663, 0.5957], ["Si", 0.3348, 0.1671, 0.5972], ["Si", 0.4984, 0.4995, 0.5964], ["Si", 0.6689, 0.8317, 0.5958], ["Si", 0.4988, 0.9971, 0.5963], ["Si", 0.6651, 0.3309, 0.597], ["Si", 0.8304, 0.6655, 0.5967], ["Si", 0.8292, 0.1604, 0.5984], ["C", 0.1672, 0.6669, 0.5835], ["C", 0.334, 0.0007, 0.5832], ["C", 0.1673, 0.1656, 0.5836], ["C", 0.3315, 0.4976, 0.5827], ["C", 0.5013, 0.8328, 0.5828], ["C", 0.4997, 0.3331, 0.5832], ["C", 0.6648, 0.6638, 0.5826], ["C", 0.8341, 0.9998, 0.5826], ["C", 0.6658, 0.1648, 0.5838], ["C", 0.8337, 0.4991, 0.5842], ["C", 0.9979, 0.8327, 0.5835], ["C", 0.9979, 0.3317, 0.5853], ["Si", 0.1664, 0.6664, 0.5422], ["Si", 0.3336, 0.0005, 0.5421], ["Si", 0.1668, 0.1664, 0.5423], ["Si", 0.3329, 0.4992, 0.5419], ["Si", 0.5004, 0.8333, 0.5419], ["Si", 0.4997, 0.3332, 0.5421], ["Si", 0.6662, 0.6659, 0.5419], ["Si", 0.8337, 0.0002, 0.542], ["Si", 0.6667, 0.1662, 0.5424], ["Si", 0.8335, 0.4997, 0.5425], ["Si", 0.9992, 0.8333, 0.5422], ["Si", 0.9993, 0.3328, 0.5429], ["C", 0.1667, 0.5, 0.5285], ["C", 0.3333, 0.8333, 0.5285], ["C", 0.1667, 1.0, 0.5285], ["C", 0.3333, 0.3333, 0.5285], ["C", 0.5, 0.6667, 0.5285], ["C", 0.5, 0.1667, 0.5285], ["C", 0.6667, 0.5, 0.5285], ["C", 0.8333, 0.8333, 0.5285], ["C", 0.6667, 1.0, 0.5285], ["C", 0.8333, 0.3333, 0.5285], ["C", 0.0, 0.6667, 0.5285], ["C", 0.0, 0.1667, 0.5285], ["Si", 0.1667, 0.5, 0.4872], ["Si", 0.3333, 0.8333, 0.4872], ["Si", 0.1667, 1.0, 0.4872], ["Si", 0.3333, 0.3333, 0.4872], ["Si", 0.5, 0.6667, 0.4872], ["Si", 0.5, 0.1667, 0.4872], ["Si", 0.6667, 0.5, 0.4872], ["Si", 0.8333, 0.8333, 0.4872], ["Si", 0.6667, 1.0, 0.4872], ["Si", 0.8333, 0.3333, 0.4872], ["Si", 0.0, 0.6667, 0.4872], ["Si", 0.0, 0.1667, 0.4872], ["C", 0.1667, 0.6667, 0.4735], ["C", 0.3333, 0.0, 0.4735], ["C", 0.1667, 0.1667, 0.4735], ["C", 0.3333, 0.5, 0.4735], ["C", 0.5, 0.8333, 0.4735], ["C", 0.5, 0.3333, 0.4735], ["C", 0.6667, 0.6667, 0.4735], ["C", 0.8333, 0.0, 0.4735], ["C", 0.6667, 0.1667, 0.4735], ["C", 0.8333, 0.5, 0.4735], ["C", 0.0, 0.8333, 0.4735], ["C", 0.0, 0.3333, 0.4735], ["Si", 0.1667, 0.6667, 0.4324], ["Si", 0.3333, 0.0, 0.4324], ["Si", 0.1667, 0.1667, 0.4324], ["Si", 0.3333, 0.5, 0.4324], ["Si", 0.5, 0.8333, 0.4324], ["Si", 0.5, 0.3333, 0.4324], ["Si", 0.6667, 0.6667, 0.4324], ["Si", 0.8333, 0.0, 0.4324], ["Si", 0.6667, 0.1667, 0.4324], ["Si", 0.8333, 0.5, 0.4324], ["Si", 0.0, 0.8333, 0.4324], ["Si", 0.0, 0.3333, 0.4324], ["C", 1.0, 0.5, 0.4188], ["C", 0.1667, 0.8333, 0.4188], ["C", 0.0, 0.0, 0.4188], ["C", 0.1667, 0.3333, 0.4188], ["C", 0.3333, 0.6667, 0.4188], ["C", 0.3333, 0.1667, 0.4188], ["C", 0.5, 0.5, 0.4188], ["C", 0.6667, 0.8333, 0.4188], ["C", 0.5, 1.0, 0.4188], ["C", 0.6667, 0.3333, 0.4188], ["C", 0.8333, 0.6667, 0.4188], ["C", 0.8333, 0.1667, 0.4188], ["Si", 1.0, 0.5, 0.3775], ["Si", 0.1667, 0.8333, 0.3775], ["Si", 0.0, 0.0, 0.3775], ["Si", 0.1667, 0.3333, 0.3775], ["Si", 0.3333, 0.6667, 0.3775], ["Si", 0.3333, 0.1667, 0.3775], ["Si", 0.5, 0.5, 0.3775], ["Si", 0.6667, 0.8333, 0.3775], ["Si", 0.5, 1.0, 0.3775], ["Si", 0.6667, 0.3333, 0.3775], ["Si", 0.8333, 0.6667, 0.3775], ["Si", 0.8333, 0.1667, 0.3775], ["C", 0.1667, 0.6667, 0.3638], ["C", 0.3333, 0.0, 0.3638], ["C", 0.1667, 0.1667, 0.3638], ["C", 0.3333, 0.5, 0.3638], ["C", 0.5, 0.8333, 0.3638], ["C", 0.5, 0.3333, 0.3638], ["C", 0.6667, 0.6667, 0.3638], ["C", 0.8333, 0.0, 0.3638], ["C", 0.6667, 0.1667, 0.3638], ["C", 0.8333, 0.5, 0.3638], ["C", 0.0, 0.8333, 0.3638], ["C", 0.0, 0.3333, 0.3638], ["H", 0.1667, 0.6667, 0.3405], ["H", 0.3333, 0.0, 0.3405], ["H", 0.1667, 0.1667, 0.3405], ["H", 0.3333, 0.5, 0.3405], ["H", 0.5, 0.8333, 0.3405], ["H", 0.5, 0.3333, 0.3405], ["H", 0.6667, 0.6667, 0.3405], ["H", 0.8333, 0.0, 0.3405], ["H", 0.6667, 0.1667, 0.3405], ["H", 0.8333, 0.5, 0.3405], ["H", 0.0, 0.8333, 0.3405], ["H", 0.0, 0.3333, 0.3405], ["Si", 0.994, 0.4956, 0.9999], ["Si", 0.1648, 0.8338, 0.0007], ["Si", 0.9967, 0.003, 0.0004], ["Si", 0.1704, 0.3343, 0.9982], ["Si", 0.3337, 0.6684, 0.0013], ["Si", 0.3327, 0.1675, 0.9984], ["Si", 0.5006, 0.5003, 0.0002], ["Si", 0.6635, 0.8314, 0.0006], ["Si", 0.5023, 0.0036, 0.0015], ["Si", 0.6717, 0.3362, 0.0], ["Si", 0.8335, 0.6695, 0.9995], ["Si", 0.8355, 0.1629, 0.0008], ["C", 0.1635, 0.6643, 0.0129], ["C", 0.3329, 0.0012, 0.0135], ["C", 0.1666, 0.1671, 0.0132], ["C", 0.3342, 0.5018, 0.0135], ["C", 0.4989, 0.8349, 0.0145], ["C", 0.5017, 0.3331, 0.0126], ["C", 0.667, 0.6662, 0.0137], ["C", 0.83, 0.9967, 0.015], ["C", 0.6701, 0.1688, 0.0134], ["C", 0.8338, 0.5035, 0.0142], ["C", 0.9997, 0.8361, 0.0129], ["C", 0.0018, 0.3332, 0.0128], ["Si", 0.1658, 0.6657, 0.0547], ["Si", 0.3329, 0.0005, 0.0547], ["Si", 0.1666, 0.1667, 0.0543], ["Si", 0.3332, 0.5001, 0.0547], ["Si", 0.4999, 0.8335, 0.0552], ["Si", 0.5004, 0.3332, 0.0543], ["Si", 0.6669, 0.6663, 0.0548], ["Si", 0.8326, 0.9991, 0.0553], ["Si", 0.6674, 0.1671, 0.0548], ["Si", 0.8331, 0.5008, 0.0549], ["Si", 0.9998, 0.834, 0.0546], ["Si", 0.0007, 0.3332, 0.0544], ["C", 0.1667, 0.5, 0.0684], ["C", 0.3333, 0.8333, 0.0684], ["C", 0.1667, 1.0, 0.0684], ["C", 0.3333, 0.3333, 0.0684], ["C", 0.5, 0.6667, 0.0684], ["C", 0.5, 0.1667, 0.0684], ["C", 0.6667, 0.5, 0.0684], ["C", 0.8333, 0.8333, 0.0684], ["C", 0.6667, 1.0, 0.0684], ["C", 0.8333, 0.3333, 0.0684], ["C", 0.0, 0.6667, 0.0684], ["C", 0.0, 0.1667, 0.0684], ["Si", 0.1667, 0.5, 0.1097], ["Si", 0.3333, 0.8333, 0.1097], ["Si", 0.1667, 1.0, 0.1097], ["Si", 0.3333, 0.3333, 0.1097], ["Si", 0.5, 0.6667, 0.1097], ["Si", 0.5, 0.1667, 0.1097], ["Si", 0.6667, 0.5, 0.1097], ["Si", 0.8333, 0.8333, 0.1097], ["Si", 0.6667, 1.0, 0.1097], ["Si", 0.8333, 0.3333, 0.1097], ["Si", 0.0, 0.6667, 0.1097], ["Si", 0.0, 0.1667, 0.1097], ["C", 0.1667, 0.6667, 0.1234], ["C", 0.3333, 0.0, 0.1234], ["C", 0.1667, 0.1667, 0.1234], ["C", 0.3333, 0.5, 0.1234], ["C", 0.5, 0.8333, 0.1234], ["C", 0.5, 0.3333, 0.1234], ["C", 0.6667, 0.6667, 0.1234], ["C", 0.8333, 0.0, 0.1234], ["C", 0.6667, 0.1667, 0.1234], ["C", 0.8333, 0.5, 0.1234], ["C", 0.0, 0.8333, 0.1234], ["C", 0.0, 0.3333, 0.1234], ["Si", 0.1667, 0.6667, 0.1645], ["Si", 0.3333, 0.0, 0.1645], ["Si", 0.1667, 0.1667, 0.1645], ["Si", 0.3333, 0.5, 0.1645], ["Si", 0.5, 0.8333, 0.1645], ["Si", 0.5, 0.3333, 0.1645], ["Si", 0.6667, 0.6667, 0.1645], ["Si", 0.8333, 0.0, 0.1645], ["Si", 0.6667, 0.1667, 0.1645], ["Si", 0.8333, 0.5, 0.1645], ["Si", 0.0, 0.8333, 0.1645], ["Si", 0.0, 0.3333, 0.1645], ["C", 1.0, 0.5, 0.1781], ["C", 0.1667, 0.8333, 0.1781], ["C", 0.0, 0.0, 0.1781], ["C", 0.1667, 0.3333, 0.1781], ["C", 0.3333, 0.6667, 0.1781], ["C", 0.3333, 0.1667, 0.1781], ["C", 0.5, 0.5, 0.1781], ["C", 0.6667, 0.8333, 0.1781], ["C", 0.5, 1.0, 0.1781], ["C", 0.6667, 0.3333, 0.1781], ["C", 0.8333, 0.6667, 0.1781], ["C", 0.8333, 0.1667, 0.1781], ["Si", 1.0, 0.5, 0.2194], ["Si", 0.1667, 0.8333, 0.2194], ["Si", 0.0, 0.0, 0.2194], ["Si", 0.1667, 0.3333, 0.2194], ["Si", 0.3333, 0.6667, 0.2194], ["Si", 0.3333, 0.1667, 0.2194], ["Si", 0.5, 0.5, 0.2194], ["Si", 0.6667, 0.8333, 0.2194], ["Si", 0.5, 1.0, 0.2194], ["Si", 0.6667, 0.3333, 0.2194], ["Si", 0.8333, 0.6667, 0.2194], ["Si", 0.8333, 0.1667, 0.2194], ["C", 0.1667, 0.6667, 0.2331], ["C", 0.3333, 0.0, 0.2331], ["C", 0.1667, 0.1667, 0.2331], ["C", 0.3333, 0.5, 0.2331], ["C", 0.5, 0.8333, 0.2331], ["C", 0.5, 0.3333, 0.2331], ["C", 0.6667, 0.6667, 0.2331], ["C", 0.8333, 0.0, 0.2331], ["C", 0.6667, 0.1667, 0.2331], ["C", 0.8333, 0.5, 0.2331], ["C", 0.0, 0.8333, 0.2331], ["C", 0.0, 0.3333, 0.2331], ["H", 0.1667, 0.6667, 0.2564], ["H", 0.3333, 0.0, 0.2564], ["H", 0.1667, 0.1667, 0.2564], ["H", 0.3333, 0.5, 0.2564], ["H", 0.5, 0.8333, 0.2564], ["H", 0.5, 0.3333, 0.2564], ["H", 0.6667, 0.6667, 0.2564], ["H", 0.8333, 0.0, 0.2564], ["H", 0.6667, 0.1667, 0.2564], ["H", 0.8333, 0.5, 0.2564], ["H", 0.0, 0.8333, 0.2564], ["H", 0.0, 0.3333, 0.2564], ["O", 0.8199, 0.6638, 0.632], ["O", 0.1471, 0.5171, 0.675], ["O", 0.1701, 0.8283, 0.9646], ["O", 0.9738, 0.3089, 0.7261], ["O", 0.185, 0.1518, 0.7126], ["O", 0.8297, 0.9998, 0.7643], ["O", 0.1622, 0.2245, 0.7575], ["O", 0.845, 0.1446, 0.9655], ["O", 0.4067, 0.1928, 0.8489], ["Hf", 0.3149, 0.6365, 0.7874], ["B", 0.6854, 0.7244, 0.8847], ["O", 0.8147, 0.1342, 0.6338], ["Hf", 0.9732, 0.1197, 0.7233], ["O", 0.6968, 0.7413, 0.9144], ["O", 0.8588, 0.4537, 0.7208], ["B", 0.9024, 0.0712, 0.9513], ["O", 0.3344, 0.1734, 0.9632], ["B", 0.9867, 0.3255, 0.864], ["Hf", 0.3118, 0.5029, 0.6586], ["O", 0.499, 0.0031, 0.9654], ["O", 0.4946, 0.9887, 0.632], ["O", 0.8514, 0.3393, 0.7656], ["B", 0.1599, 0.8953, 0.8908], ["Hf", 0.6371, 0.9609, 0.7451], ["B", 0.4813, 0.6534, 0.7329], ["O", 0.1155, 0.7796, 0.7349], ["O", 0.6503, 0.3251, 0.6323], ["O", 0.3653, 0.5761, 0.7503], ["O", 0.9541, 0.917, 0.727], ["B", 0.5132, 0.2953, 0.7268], ["O", 0.3825, 0.2074, 0.901], ["B", 0.7542, 0.5584, 0.8083], ["O", 0.4152, 0.7689, 0.9105], ["O", 0.8347, 0.7986, 0.675], ["B", 0.0714, 0.5671, 0.6602], ["O", 0.0617, 0.6853, 0.6722], ["O", 0.1881, 0.3368, 0.9633], ["O", 0.3914, 0.241, 0.7452], ["B", 0.8969, 0.3655, 0.735], ["O", 0.1492, 0.5818, 0.8233], ["O", 0.7551, 0.6926, 0.8036], ["O", 0.1782, 0.3302, 0.6333], ["B", 0.2541, 0.2047, 0.7376], ["O", 0.8714, 0.5461, 0.8049], ["O", 0.9434, 0.2094, 0.8805], ["Hf", 0.9609, 0.4218, 0.805], ["O", 0.6551, 0.2563, 0.798], ["O", 0.4136, 0.4951, 0.9117], ["O", 0.4937, 0.5029, 0.9643], ["B", 0.7666, 0.4999, 0.7314], ["O", 0.6838, 0.8318, 0.6307], ["B", 0.1767, 0.5816, 0.853], ["O", 0.0017, 0.0168, 0.633], ["O", 0.3431, 0.6866, 0.9642], ["Hf", 0.8371, 0.8132, 0.7619], ["O", 0.3432, 0.6594, 0.631], ["Hf", 0.4526, 0.2349, 0.8089], ["Hf", 0.7966, 0.9801, 0.6604], ["B", 0.2097, 0.3125, 0.7827], ["O", 0.2219, 0.7831, 0.7799], ["O", 0.008, 0.5141, 0.6339], ["O", 0.7259, 0.6298, 0.8734], ["O", 0.7584, 0.0109, 0.7086], ["Hf", 0.3405, 0.858, 0.9445], ["O", 0.461, 0.8582, 0.7207], ["B", 0.7757, 0.6687, 0.6593], ["O", 0.9091, 0.3069, 0.8386], ["O", 0.9646, 0.4812, 0.9641], ["O", 0.6466, 0.8167, 0.9655], ["O", 0.272, 0.864, 0.9003], ["B", 0.3361, 0.1425, 0.8756], ["O", 0.3386, 0.3457, 0.677], ["B", 0.8322, 0.4332, 0.9506], ["O", 0.5399, 0.8721, 0.6713], ["Hf", 0.9898, 0.78, 0.7023], ["O", 0.5186, 0.2599, 0.6993], ["O", 0.8393, 0.6772, 0.9634], ["O", 0.6314, 0.4056, 0.7417], ["O", 0.0272, 0.8066, 0.9011], ["O", 0.1474, 0.9407, 0.6768], ["B", 0.4832, 0.7982, 0.6972], ["O", 0.3377, 0.1762, 0.6338], ["B", 0.6984, 0.24, 0.7719], ["O", 0.4652, 0.6585, 0.7014], ["B", 0.361, 0.9087, 0.7852], ["O", 0.9912, 0.1301, 0.6801], ["O", 0.6194, 0.458, 0.8195], ["B", 0.9955, 0.167, 0.9041], ["O", 0.1019, 0.4636, 0.8704], ["Hf", 0.5309, 0.3574, 0.6602], ["O", 0.4369, 0.623, 0.816], ["O", 0.1362, 0.2181, 0.9079], ["B", 0.4452, 0.9062, 0.6559], ["B", 0.186, 0.8454, 0.6601], ["O", 0.0236, 0.8347, 0.7777], ["O", 0.3192, 0.8615, 0.6698], ["B", 0.1139, 0.802, 0.7636], ["Hf", 0.5013, 0.6603, 0.9381], ["O", 0.4651, 0.8664, 0.7827], ["O", 0.6309, 0.7823, 0.8654], ["O", 0.6932, 0.5456, 0.6752], ["O", 0.2035, 0.0091, 0.8732], ["O", 0.9748, 0.0099, 0.9647], ["Hf", 0.8472, 0.6702, 0.9213], ["O", 0.3108, 0.3076, 0.7994], ["O", 0.6163, 0.7421, 0.7453], ["O", 0.8314, 0.4813, 0.9227], ["O", 0.2841, 0.7093, 0.8641], ["O", 0.63, 0.1406, 0.7513], ["Hf", 0.1722, 0.1418, 0.6632], ["Hf", 0.3122, 0.3027, 0.9324], ["O", 0.8192, 0.6442, 0.7341], ["O", 0.7016, 0.3493, 0.9644], ["O", 0.4882, 0.4943, 0.6326], ["O", 0.1654, 0.8461, 0.6306], ["Hf", 0.6023, 0.6349, 0.8358], ["B", 0.3267, 0.7744, 0.8902], ["O", 0.1484, 0.4018, 0.7877], ["O", 0.3719, 0.0341, 0.7925], ["O", 0.8895, 0.0658, 0.9216]]}, "definitions": "The barrier for holes is the channel's valence edge less the insulator's, and that for electrons is the insulator's conduction edge less the channel's. By our own rule, the glass's valence edge passes over one filled level for every 20 anions, which in oxides usually puts it 0.2 to 0.7 eV under the highest, and with nitrogen can put it further. Its conduction edge passes over up to as many empty levels that are spread over fewer than ten atoms.", "run_times": ["r²SCAN and HSE06 on the channel's crystal (8 atoms): 8 s on 16 vCPUs (Intel Xeon).", "melt, quench and vibrations of the glass with PET-MAD, 6 runs (116 atoms): 936 to 1,379 s each on 4 vCPUs (Intel Xeon).", "r²SCAN relaxation of the glass in the DFT code, 6 runs (116 atoms): 225 to 926 s each on 16 vCPUs (AMD EPYC).", "levels of the glass in the DFT code, once with HSE06 and twice with dielectric-dependent PBE0, 6 runs (116 atoms): 407 to 708 s each on 16 vCPUs (AMD EPYC, Intel Xeon).", "melt and quench of the insulator on the channel with PET-MAD, 10 runs (288 atoms): 691 to 1,654 s each on 16 vCPUs (AMD EPYC, Intel Xeon).", "r²SCAN relaxation of the stack in the DFT code, 10 runs (384 atoms): 227 to 401 s each on 16 vCPUs (Intel Xeon)."]}